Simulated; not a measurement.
{"formula": "Zr3Ti2Co3", "space_group": "Cmcm", "property": "magnetic ground state among collinear orders", "method": {"name": "r²SCAN", "program": "dft", "known_error": "On metals of V to Ni other than oxides and halides in our tests, it told rightly whether a magnet has a net moment or is an antiferromagnet in 82 of 96, made strong magnets' net moments 14% too large on average, and gave moments to 13 of 22 that have no magnetic order. Its competing phases and elements may have used any of our builds. Put on one zero, their energies agreed within 0.13 meV per atom in nine of ten, but about one magnetic run in fifty ended in another state."}, "notes": ["The moments are spins alone, and a site's is that within a sphere whose radius is about 0.4 of its atom's shortest bond.", "A label such as Zr2 counts that element's sites, in the structure's order.", "r²SCAN puts the magnetic metals Cr, Fe and Co too low in energy beside many of their compounds, so one that has been made can seem unstable, most of all where that element is among its competing phases.", "Plain r²SCAN's moments in the antiferromagnetic metals that we tested were about right where the measured ones are large, but 1 to 2 μB too high where those are about 2 μB or less. Plain r²SCAN also gives moments, small or large, to many metals that have no magnetic order."], "caution": "Some of these results are doubtful; see the notes after them.", "structure": {"cell": {"a": 3.338, "b": 11.138, "c": 14.259}, "sites": [["Zr", "4c", 0, 0.157, 0.25], ["Zr", "8f", 0, 0.4539, 0.1284], ["Ti", "8f", 0, 0.2717, 0.5816], ["Co", "4c", 0, 0.8485, 0.25], ["Co", "8f", 0, 0.0985, 0.0342]], "relaxed_in": "r²SCAN", "starting_structure": "a calculated one from the Alexandria database"}, "values": {"magnetic_order": "antiferromagnetic", "kind_of_order_is_decided_in_this_method": true, "net_moment_μB_per_formula_unit": 0.0, "site_moments_μB": {"Zr2": [0.05, -0.05], "Co1": [1.02, -1.02], "Co2": [0.05, -0.05]}, "list_of_orders": [{"order": "the ground state's order (spins opposed in none of the Co1–Co1 pairs at 3.34 Å, none at 5.81 Å and all at 7.64 Å)", "energy_meV_per_magnetic_atom": -3.6}, {"order": "spins opposed in none of the Co1–Co1 pairs at 3.34 Å, none at 5.81 Å and half at 7.64 Å", "energy_meV_per_magnetic_atom": -2.4}, {"order": "spins opposed in none of the Co1–Co1 pairs at 3.34 Å, all at 5.81 Å and half at 7.64 Å", "energy_meV_per_magnetic_atom": -0.1}, {"order": "parallel spins", "energy_meV_per_magnetic_atom": 0}, {"order": "spins opposed in all of the Co1–Co1 pairs at 3.34 Å, half at 5.81 Å and half at 7.64 Å (0.3 μB on Co)", "energy_meV_per_magnetic_atom": 40}]}, "ground_state": {"method": "r²SCAN", "program": "dft", "energy_above_hull_meV_per_atom": 97}, "notes_on_the_results": {"notes": ["By their coarse meshes of k-points, the list's energies can be several meV off.", "Spins are parallel out to 7.49 Å, and opposed in all of the Co1–Co1 pairs at 7.64 Å and in all at 7.89 Å. The spins form alternating (001) layers, 7.1 Å apart.", "This is the lowest state found from ten collinear starts. The list's distances and energies, per magnetic atom, are from rougher runs with fewer k-points, on the structure relaxed from parallel spins. With the full k-points, and relaxed only where that promised a gain, this state lies 5.1 meV per magnetic atom below parallel spins. Relaxing this order promised next to no gain, so its structure is the one to which the parallel start relaxed. The list leaves out further states, from +0.2 up. The atoms that count as magnetic here are 1/3 of the Co."]}}